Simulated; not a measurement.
{"formula": "IrCdTlH6", "space_group": "P312", "property": "effective masses", "method": {"name": "r²SCAN without spin–orbit coupling or phonons, as the bare bands' conductivity masses, averaged over each edge's carriers at 300 K", "program": "The DFT code and BoltzTraP2 26.3.1", "known_error": "Without spin–orbit coupling, masses in compounds of Tl, Pb, Bi, Po or At can be far off, and in our tests on two lead chalcogenides were about four times the measured ones or more."}, "notes": ["A carrier's mass is the harmonic mean over directions.", "The distance to the next band is the least at one k-point, among the states within 0.1 eV of the edge.", "Spin–orbit coupling on its heavy atoms can change the masses markedly.", "Coordinates of k are in the reciprocal axes of the conventional cell.", "The remaining notes are on the crystal's structure and ground state.", "The gap in r²SCAN is typically 20 to 30% too narrow, by our tests.", "With spin–orbit coupling a gap in r²SCAN is usually too narrow, so it needn't be nearer the real one than the gap without."], "values": {"electron_mass_mₑ": 0.45, "electron_masses_by_direction_mₑ": {"in the ab plane": 0.46, "along c": 0.44}, "electron_density_of_states_mass_mₑ": 0.72, "effective_density_of_conduction_states_at_300_K_per_cm3": 1.5e+19, "conduction_bottom_at": "near k = (0.33, 0.33, 0.46)", "distance_to_the_next_conduction_band_eV": 2.94, "hole_mass_mₑ": 0.81, "hole_masses_by_direction_mₑ": {"in the ab plane": 1.1, "along c": 0.53}, "hole_density_of_states_mass_mₑ": 2.6, "effective_density_of_valence_states_at_300_K_per_cm3": 1.1e+20, "valence_top_at": "near k = (0.15, −0.06, 0.49)", "distance_to_the_next_valence_band_eV": 0.25}, "structure": {"cell": {"a": 4.872, "c": 5.714}, "sites": [["Ir", "1a", 0, 0, 0], ["Cd", "1c", "1/3", "2/3", 0], ["Tl", "1f", "2/3", "1/3", 0.5], ["H", "6l", 0.2785, 0.0277, 0.8167]], "relaxed_in": "r²SCAN", "starting_structure": "a calculated one from the Alexandria database"}, "ground_state": {"method": "r²SCAN", "program": "dft", "energy_above_hull_meV_per_atom": 0, "magnetic_order": "none"}, "run_times": {"this_property": ["r²SCAN single point with band energies, 3 runs (9 atoms, 81 k-points): from 6 s (bands at 2 k-points) to 24 s (bands at 193 k-points) on 4 vCPUs (Intel Xeon), summing to 41 s.", "r²SCAN single point with band energies, 3 runs (9 atoms, 81 k-points): from 6 s (bands at 246 k-points) to 8 s (bands at 320 k-points) on 16 vCPUs, summing to 21 s.", "BoltzTraP2, band interpolation and Boltzmann transport (9 atoms, 4 bands, 480 irreducible k-points): 8 s on 4 vCPUs (Intel Xeon).", "Together these used 8.9 vCPU-minutes."]}}